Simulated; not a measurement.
{"material": "amorphous SiO₂/largely crystalline HfO₂ with an oxide layer of 75% Ti and 25% Tc", "family": "dipole layers between amorphous silica and largely crystalline hafnia", "design": {"dopant": "Tc", "codopant": "Ti", "share": 75}, "added_cations_1e14_per_cm2": {"Tc": 1.81, "Ti": 5.44}, "method": "Learned potentials made this structure. NEP89 quenched the two films, and PET-MAD relaxed them, and then, with every mass set to 25 u, melted the middle of the stack at 5000 K, held it at 3200 K for 4.5 ps, cooled it to 1400 K in 9 ps and then to 100 K, and relaxed it. r²SCAN at 500 eV (PAW, Γ point, dipole correction) then relaxed it for up to 12 steps, towards 0.12 eV/Å. Atoms tagged 0 stayed where the potentials put them, and those tagged 2 moved as one body. The undoped stacks' and crystalline oxides' values were calculated beforehand in the DFT code, with the same PAW files. A threshold shift is the vacuum step of a blank, which is the same stack with a layer of HfO₂, less this stack's. In trials with Tc alone, no chain of bonds joined the silica to the hafnia in 8 of 11 cells. The shift of such a cell is that of two separate faces with the oxide between them, and not of a bonded gate stack.", "check_against_measurements": "This method missed its check: for six elements, differences between mean shifts were 0.32 V off, where 0.25 was allowed and predicting no change gives 0.44. That supports a large change's direction, and not its size. The other quantities are unchecked. No measured shift was compared for Tc. Measured with Ti alone, in other stacks: about +0.25 V for 1 nm of its oxide (Maeng et al., Applied Physics Letters 96, 082905, 2010).", "limits": "There is no silicon channel, gate metal or fixed charge, and the layer was put at the interface by hand. The potentials have no explicit long-range electrostatics. PET-MAD's energies favour large dipoles more than r²SCAN's do, so it probably exaggerates differences between layers. The slab's free faces can set its gap. The melt's height is fixed by an assumed volume for each oxide, which the added thickness mostly repeats.", "note": "This is one small glass. Its step scatters from glass to glass by 0.6 to 1.2 V, depending on the layer, so only the mean of many is a prediction. A state's shares are as the DFT code divides it among the atoms, and another division would give other shares.", "zero_of_the_shifts": "The blank only adds HfO₂ to HfO₂, which should shift nothing, yet its vacuum step lies 0.26 ± 0.05 V from that of the stack with no layer, for an unknown cause. So the zero of these shifts is unsure by about that much, and those from the blank were mostly more negative than the measured ones.", "threshold_shift_of_all_cells_V": {"mean": -0.349, "standard_error": 0.079, "cells": 114, "mean_from_the_stack_with_no_layer": -0.101}, "r2SCAN": {"vacuum_step_hafnia_less_silica_eV": -0.55, "slab_gap_eV": 1.143, "highest_filled_state_shares": {"Si": 0.0, "O": 0.95, "Hf": 0.05, "Ti": 0.0, "Tc": 0.0}, "lowest_empty_state_shares": {"Si": 0.01, "O": 0.46, "Hf": 0.01, "Ti": 0.02, "Tc": 0.5}, "threshold_shift_V": -1.077, "largest_force_left_eV_per_angstrom": 0.075, "dopants": {"Tc": {"effective_coordination_number": 3.98, "oxygen_bond_angstrom": 1.741, "share_of_its_oxygens_on_Si": 0.11, "share_of_its_oxygens_on_Hf": 0.22}, "Ti": {"effective_coordination_number": 4.62, "oxygen_bond_angstrom": 1.887, "share_of_its_oxygens_on_Si": 0.15, "share_of_its_oxygens_on_Hf": 0.74}}, "Si_O_Si_bridges": 44, "oxygens_on_one_Si": 8, "O_O_bonds": 0}, "structure_from_the_learned_potentials": {"cell_angstrom": [10.5, 10.5, 30.0], "elements": "Si Si O O Si O O Si O Si Si Si O O O O Si Si O O O O Si O O O O O Si O Si O O O O O Si O Si O Si O O O O O O O O O Si O Si Si Si Si O Si O O O O O Si Si O O O O O O Si O O O O O O Hf O O O O O Hf O O Hf O Hf O O Hf O O O Hf Hf O Hf Hf O O Hf O O O O Hf Hf O Hf Hf Hf O O O O Hf O O O O O O O Hf O Hf Hf O O Hf O O O O Hf Hf Hf O Hf O O Ti O Ti Ti O O O O O O Tc O O O O O Ti Ti O O O O O Ti O O Tc", "tags": "100111101110010111010010101001011010100111000111111010001110000100111010112212212112222221111121121222211212222121211112221111112122212121211122111111111111111111111111111", "positions_angstrom": [[7.284, 4.633, 13.225], [10.06, 7.42, 6.468], [2.42, 7.739, 7.606], [3.516, 7.913, 9.964], [2.846, 4.279, 12.782], [0.769, 3.311, 9.748], [6.359, 3.543, 10.441], [6.4, 3.985, 7.014], [6.041, 10.345, 11.111], [3.01, 4.927, 15.861], [8.66, 2.614, 11.395], [7.18, 6.887, 6.162], [9.618, 8.591, 7.52], [6.519, 7.774, 17.159], [2.889, 2.609, 8.53], [0.571, 9.482, 9.983], [1.009, 2.46, 11.122], [7.526, 4.516, 9.794], [6.654, 5.325, 6.072], [8.265, 5.893, 12.814], [2.307, 5.9, 5.811], [6.117, 7.909, 5.431], [5.129, 4.124, 11.33], [0.992, 3.598, 7.005], [4.178, 4.557, 10.083], [8.722, 7.001, 5.602], [9.246, 7.786, 11.148], [6.251, 1.048, 8.578], [8.091, 9.01, 7.885], [3.51, 6.455, 15.53], [3.432, 8.661, 8.457], [1.883, 1.116, 10.739], [1.858, 4.699, 16.969], [0.709, 1.144, 8.452], [8.873, 3.891, 10.412], [4.889, 4.062, 7.584], [7.939, 6.935, 11.585], [2.571, 5.163, 8.285], [4.986, 8.916, 6.056], [1.278, 7.377, 11.26], [1.537, 0.159, 9.436], [4.123, 3.338, 12.323], [0.806, 8.001, 5.564], [0.138, 6.085, 7.229], [6.625, 2.439, 6.433], [5.342, 2.944, 18.967], [7.983, 1.422, 10.553], [6.823, 8.018, 12.102], [10.099, 1.972, 11.797], [7.436, 6.071, 10.274], [2.892, 7.292, 11.39], [2.778, 10.134, 8.449], [0.172, 8.536, 11.252], [1.266, 2.675, 8.339], [3.678, 4.028, 8.651], [6.469, 0.862, 6.954], [3.075, 5.759, 12.068], [6.552, 9.577, 12.46], [7.9, 3.188, 12.711], [7.447, 4.266, 8.214], [7.717, 10.283, 6.897], [4.834, 8.659, 7.662], [3.55, 8.438, 5.37], [6.982, 0.375, 9.886], [1.484, 5.181, 7.059], [7.299, 7.582, 7.647], [1.582, 3.485, 12.198], [7.815, 9.565, 9.371], [7.076, 4.48, 17.494], [5.354, 0.035, 6.029], [3.388, 8.188, 12.637], [2.321, 7.546, 5.992], [2.59, 2.647, 18.992], [4.292, 4.077, 16.378], [3.654, 4.419, 24.579], [6.099, 7.913, 24.627], [7.799, 0.656, 20.72], [6.419, 6.161, 22.815], [7.536, 0.914, 23.095], [5.556, 9.854, 13.725], [3.698, 6.158, 22.619], [2.326, 6.265, 19.229], [10.413, 7.75, 20.43], [8.953, 9.661, 22.618], [7.536, 4.412, 23.101], [8.907, 7.914, 24.576], [3.653, 0.914, 24.57], [2.287, 7.91, 23.097], [6.094, 0.909, 24.62], [1.436, 4.396, 18.973], [5.046, 7.914, 20.742], [10.348, 0.937, 20.785], [9.226, 9.603, 20.418], [7.832, 7.948, 20.937], [8.9, 0.916, 24.571], [6.156, 1.441, 16.989], [6.032, 3.383, 16.215], [10.201, 6.161, 24.204], [1.048, 7.699, 17.612], [2.288, 4.413, 23.101], [4.952, 9.659, 24.198], [6.418, 2.664, 22.813], [1.173, 9.662, 22.817], [6.436, 1.156, 19.159], [2.658, 4.304, 14.372], [6.098, 4.408, 24.63], [6.98, 4.414, 14.774], [8.946, 2.667, 22.619], [4.95, 6.16, 24.206], [2.284, 0.913, 23.099], [3.697, 2.669, 22.62], [9.298, 6.058, 20.525], [7.539, 7.911, 23.1], [3.916, 2.763, 20.512], [1.168, 6.161, 22.81], [5.068, 1.048, 20.657], [5.388, 6.038, 19.102], [2.577, 8.026, 20.977], [9.291, 2.682, 20.496], [8.905, 4.419, 24.576], [3.7, 9.659, 22.614], [1.167, 2.662, 22.809], [5.632, 9.718, 19.059], [8.873, 1.005, 17.346], [2.586, 4.393, 20.909], [9.846, 1.41, 14.844], [1.338, 0.944, 19.343], [7.18, 9.993, 15.763], [10.2, 9.661, 24.206], [3.866, 6.186, 20.525], [0.849, 7.909, 24.626], [0.843, 0.913, 24.628], [4.949, 2.662, 24.206], [7.789, 4.51, 20.978], [0.848, 4.409, 24.627], [10.428, 4.385, 20.729], [3.656, 7.912, 24.569], [4.047, 9.7, 20.505], [10.198, 2.662, 24.204], [6.484, 7.831, 19.295], [4.25, 10.28, 16.118], [0.408, 7.796, 15.802], [6.423, 9.66, 22.807], [8.946, 6.164, 22.618], [6.443, 4.435, 19.535], [9.559, 3.616, 16.53], [9.55, 10.282, 13.808], [1.451, 8.185, 19.282], [7.766, 2.764, 19.235], [7.906, 6.178, 19.02], [9.496, 9.174, 15.248], [1.096, 1.324, 16.936], [5.924, 5.069, 12.396], [10.135, 5.399, 18.522], [5.639, 0.306, 15.385], [1.994, 8.92, 15.238], [5.588, 1.888, 14.634], [0.137, 9.466, 12.615], [0.063, 2.601, 18.831], [0.223, 9.753, 19.032], [8.71, 5.404, 17.452], [2.743, 7.61, 14.314], [9.0, 6.931, 16.447], [2.564, 0.939, 20.982], [2.683, 9.713, 19.021], [8.198, 9.08, 18.585], [1.149, 6.726, 14.335], [7.969, 8.592, 16.822], [7.979, 10.247, 12.972], [5.13, 4.427, 20.904], [10.035, 1.931, 16.551]]}, "structure_after_r2SCAN": {"cell_angstrom": [10.5, 10.5, 30.0], "elements": "Si Si O O Si O O Si O Si Si Si O O O O Si Si O O O O Si O O O O O Si O Si O O O O O Si O Si O Si O O O O O O O O O Si O Si Si Si Si O Si O O O O O Si Si O O O O O O Si O O O O O O Hf O O O O O Hf O O Hf O Hf O O Hf O O O Hf Hf O Hf Hf O O Hf O O O O Hf Hf O Hf Hf Hf O O O O Hf O O O O O O O Hf O Hf Hf O O Hf O O O O Hf Hf Hf O Hf O O Ti O Ti Ti O O O O O O Tc O O O O O Ti Ti O O O O O Ti O O Tc", "tags": "100111101110010111010010101001011010100111000111111010001110000100111010112212212112222221111121121222211212222121211112221111112122212121211122111111111111111111111111111", "positions_angstrom": [[7.374, 4.642, 13.182], [10.06, 7.42, 6.468], [2.42, 7.739, 7.606], [3.569, 7.883, 9.898], [2.911, 4.324, 12.7], [0.791, 3.302, 9.763], [6.44, 3.566, 10.445], [6.4, 3.985, 7.014], [6.117, 10.399, 11.127], [3.346, 5.164, 15.666], [8.692, 2.631, 11.331], [7.18, 6.887, 6.162], [9.618, 8.591, 7.52], [7.0, 8.336, 16.896], [2.889, 2.609, 8.53], [0.587, 9.471, 9.911], [1.057, 2.453, 11.129], [7.581, 4.554, 9.779], [6.654, 5.325, 6.072], [8.363, 5.878, 12.739], [2.307, 5.9, 5.811], [6.117, 7.909, 5.431], [5.194, 4.142, 11.309], [0.992, 3.598, 7.005], [4.26, 4.549, 10.042], [8.722, 7.001, 5.602], [9.372, 7.806, 11.166], [6.251, 1.048, 8.578], [8.091, 9.01, 7.885], [4.063, 6.594, 15.31], [3.432, 8.661, 8.457], [1.903, 1.103, 10.732], [2.205, 5.167, 16.782], [0.709, 1.144, 8.452], [8.937, 3.919, 10.375], [4.889, 4.062, 7.584], [8.048, 6.965, 11.562], [2.571, 5.163, 8.285], [4.986, 8.916, 6.056], [1.418, 7.512, 11.354], [1.548, 0.162, 9.417], [4.168, 3.343, 12.262], [0.806, 8.001, 5.564], [0.138, 6.085, 7.229], [6.625, 2.439, 6.433], [5.861, 3.485, 18.581], [8.069, 1.449, 10.444], [6.97, 8.068, 12.107], [10.125, 1.962, 11.8], [7.515, 6.115, 10.249], [3.018, 7.3, 11.343], [2.778, 10.134, 8.449], [0.266, 8.606, 11.248], [1.266, 2.675, 8.339], [3.678, 4.028, 8.651], [6.469, 0.862, 6.954], [3.123, 5.742, 11.897], [6.728, 9.637, 12.438], [7.941, 3.175, 12.653], [7.447, 4.266, 8.214], [7.717, 10.283, 6.897], [4.834, 8.659, 7.662], [3.55, 8.438, 5.37], [7.02, 0.39, 9.864], [1.484, 5.181, 7.059], [7.299, 7.582, 7.647], [1.637, 3.461, 12.213], [7.829, 9.559, 9.373], [7.486, 5.069, 17.249], [5.354, 0.035, 6.029], [3.787, 8.164, 12.456], [2.321, 7.546, 5.992], [3.087, 3.195, 18.731], [4.514, 4.171, 16.155], [4.21, 4.97, 24.298], [6.655, 8.464, 24.346], [8.368, 1.21, 20.453], [6.975, 6.712, 22.534], [8.092, 1.464, 22.814], [5.786, 9.91, 13.753], [4.254, 6.709, 22.338], [2.824, 6.802, 18.972], [10.948, 8.293, 20.166], [9.508, 10.212, 22.337], [8.092, 4.963, 22.82], [9.462, 8.464, 24.295], [4.208, 1.465, 24.289], [2.843, 8.461, 22.816], [6.65, 1.46, 24.339], [1.898, 4.924, 18.772], [5.572, 8.448, 20.5], [10.899, 1.488, 20.508], [9.788, 10.135, 20.156], [8.379, 8.488, 20.655], [9.456, 1.466, 24.29], [6.596, 1.73, 16.847], [6.321, 3.695, 16.372], [10.756, 6.712, 23.923], [1.497, 8.2, 17.365], [2.843, 4.963, 22.82], [5.508, 10.21, 23.918], [6.974, 3.214, 22.532], [1.728, 10.213, 22.536], [6.984, 1.651, 18.958], [2.776, 4.509, 14.268], [6.654, 4.959, 24.35], [7.19, 4.448, 14.733], [9.502, 3.217, 22.338], [5.505, 6.711, 23.926], [2.84, 1.464, 22.818], [4.253, 3.22, 22.339], [9.813, 6.608, 20.243], [8.095, 8.462, 22.819], [4.439, 3.303, 20.223], [1.724, 6.712, 22.529], [5.613, 1.62, 20.4], [5.884, 6.599, 18.833], [3.114, 8.573, 20.687], [9.81, 3.221, 20.218], [9.46, 4.97, 24.296], [4.256, 10.21, 22.333], [1.723, 3.213, 22.528], [6.161, 10.246, 18.853], [9.341, 1.546, 17.164], [3.131, 4.936, 20.638], [10.18, 1.885, 14.618], [1.859, 1.486, 19.06], [7.686, 10.518, 15.463], [10.755, 10.211, 23.925], [4.383, 6.728, 20.247], [1.405, 8.46, 24.346], [1.399, 1.464, 24.347], [5.505, 3.212, 23.924], [8.337, 5.071, 20.695], [1.403, 4.96, 24.346], [10.959, 4.925, 20.474], [4.212, 8.463, 24.288], [4.567, 10.242, 20.239], [10.754, 3.213, 23.922], [6.996, 8.366, 19.055], [4.768, 10.417, 16.221], [0.924, 8.364, 15.567], [6.979, 10.211, 22.526], [9.502, 6.714, 22.337], [7.002, 5.017, 19.262], [9.975, 4.141, 16.247], [9.765, 10.708, 13.572], [1.979, 8.716, 19.022], [8.263, 3.32, 18.968], [8.388, 6.719, 18.756], [9.987, 9.746, 15.087], [1.541, 1.872, 16.63], [5.984, 5.071, 12.394], [10.583, 5.92, 18.274], [5.985, 0.545, 15.288], [2.623, 9.301, 15.056], [5.606, 2.051, 14.59], [0.285, 9.655, 12.515], [0.548, 3.138, 18.542], [0.754, 10.292, 18.758], [9.18, 5.91, 17.169], [3.318, 7.877, 14.231], [9.493, 7.446, 16.182], [3.115, 1.481, 20.686], [3.206, 10.244, 18.744], [8.727, 9.62, 18.321], [1.671, 7.122, 14.251], [8.48, 9.111, 16.581], [8.166, 10.353, 12.827], [5.676, 4.939, 20.593], [10.458, 2.451, 16.293]]}, "run_times": ["melt and quench of 2 cells with the learned potential PET-MAD, 64 runs (171 atoms): 2,274 to 5,690 s each on 4 vCPUs (AMD EPYC, Intel Xeon).", "r²SCAN relaxation, 128 runs (171 atoms): 137 to 883 s each on 16 vCPUs (AMD EPYC, Intel Xeon).", "HSE06 single point, 3 runs (171 atoms): 1,009 to 1,162 s each on 16 vCPUs (AMD EPYC)."]}